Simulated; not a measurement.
{"formula": "ScAl2", "space_group": "P6_3/mmc", "property": "optical response and colour of a metal", "method": {"name": "r²SCAN", "program": "dft", "known_error": "In our tests on 21 metals, its reflectance near 633 nm missed the measured one by 4 percentage points in the median, but by 19 to 28 in copper, TiN and AuAl₂, and in an earlier test by 38 in VN."}, "notes": ["The spectrum is that of independent particles, without local fields or spin–orbit coupling. The free electrons' damping isn't calculated, but taken as 0.1 eV. The transitions between bands are smeared by 0.1 eV, and their lifetimes, which would smooth peaks and dips, are left out.", "A reflectance is a flat surface's at normal incidence, and the colour is that of its mirror reflection in daylight. They and ε are means over polarisations. The film is free-standing and has that mean ε, and the sunlight is AM1.5G. The sphere is far smaller than the wavelength, and a value for a range is a mean over photon energy.", "The lowest plasmon is taken as the first energy at which ε₁ rises through zero with an ε₂ under 2, or under 5 if that zero is sharp. The strongest peak of energy loss can lie far higher. Over 8 eV ε₁ often grazes zero, so the plasmon can be many eV wide, and another zero could have counted. Its energy hasn't been tested against measurement."], "structure": {"cell": {"a": 5.349, "c": 17.399}, "sites": [["Sc", "4e", 0, 0, 0.0915], ["Sc", "4f", "1/3", "2/3", 0.1554], ["Al", "4f", "1/3", "2/3", 0.6266], ["Al", "6g", 0.5, 0, 0], ["Al", "6h", 0.8383, 0.6766, 0.25]], "relaxed_in": "r²SCAN", "starting_structure": "a calculated one from the Alexandria database"}, "values": {"unscreened_plasma_energy_of_free_electrons_eV": 3.0, "least_unscreened_plasma_energy_over_polarisations_eV": 1.8, "polarisation_of_plasmon_and_onset": "across c", "lowest_plasmon_eV": 15.07, "interband_onset_eV": null, "reflectance_percent": {"450 nm": 54, "550 nm": 62, "633 nm": 62, "650 nm": 61}, "permittivity_at_633_nm": {"ε1": -1.1, "ε2": 32}, "interband_ε2": {"0.5 eV": 81, "0.75 eV": 49, "1 eV": 29, "1.25 eV": 29, "1.5 eV": 31, "2 eV": 31, "3 eV": 15, "5 eV": 9.9}, "plasmonic_quality_−ε1/ε2_at_633_nm": 0.03, "colour_CIELAB": {"L*": 83, "a*": -2, "b*": 6, "C*": 6}, "sunlight_absorbed_by_an_opaque_piece_percent": 40, "daylight_through_a_10_nm_film_percent": 17, "width_of_hyperbolic_range_eV": 0.0, "absorption_of_a_small_sphere_in_water_um2_per_um3": {"400 to 700 nm": 13, "700 to 1350 nm": 4.4}, "mean_interband_ε2_from_800_to_2500_nm": 39}, "ground_state": {"method": "r²SCAN", "program": "dft", "energy_above_hull_meV_per_atom": 0, "magnetic_order": "none"}, "notes_on_the_results": {"notes": ["The free electrons' plasma energy is 3.00 eV (3.4 across c and 1.8 along c). The plasmon is given for light polarised across c, where the crystal conducts best. That polarisation's ε₁ first rises through zero at 0.97 eV, but with an ε₂ of 27 that is too damped to count as a plasmon. The lowest zero that is sharp, or has little loss, is the plasmon at 15.07 eV.", "For light polarised across c, the ε₂ of the transitions between bands is already over 1 at 0.3 eV, the lowest energy that is looked at, so no onset is given. A clear window, in which it stays under 1 just above the plasmon, is looked for only where the plasmon lies under 5 eV.", "The absorption of a small sphere of it in water has no strong, clear peak between 0.5 and 5 eV, but rises to 53 μm² per μm³ by 5 eV. The sphere's plasmon needs ε₁ near −3.5 and a small ε₂.", "From 0.97 eV to 1.46 eV, ε₁ is negative for one polarisation and positive for another, and that is the widest of several such stretches. But to count as hyperbolic it has to be larger in size than ε₂ in both, and no such range is 0.05 eV wide. Within that stretch it comes nearest at 1.07 eV, where ε is 5.9 + 26i across c and −7.7 + 34i along c."]}, "run_times": {"this_property": ["r²SCAN single point with independent-particle optics (24 atoms, 192 k-points, 238 bands, k·p interpolation between the k-points): 35 s on 16 vCPUs (AMD EPYC)."]}}